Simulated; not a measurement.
{"formula": "YV6Sn6", "space_group": "P6/mmm", "property": "surface energy and work function", "of": {"face": "(1 0 -1 0)", "terminations": ["2 Sn, with 4 V at 0.79 Å beneath it as cut", "YV2Sn2, with 2 Sn at 1.58 Å beneath it as cut"]}, "method": {"name": "r²SCAN on a slab", "program": "dft", "known_error": "In our r²SCAN tests, work functions were 0.2 eV too low on average and up to 0.7 (37 faces of 16 crystals), and five elements' mean surface energies within 21% of measurement; compounds' are untested."}, "notes": ["The surface stress is rough: in our test on one face of a metal, it went from 0.8 to 1.9 N/m with the mesh and the thickness.", "The cut breaks 15.8 Sn–Sn (3.16 to 3.53 Å), 15.8 V–Sn (2.78 to 2.84 Å), 7.9 V–V (2.74 Å) and 5.9 Y–Sn (3.16 Å) bonds per nm², for the two new faces together.", "The slab's two sides differ, so its energy and stress are their means, and any pair of numbers is in the order of the terminations.", "The slab is bare and stoichiometric. A learned potential (PET-OMat) chose its cut and starting positions, from which r²SCAN relaxed it, with its middle held. A reconstruction may have been missed, and no other thickness was tried.", "The values leave out spin–orbit coupling.", "The remaining notes are on the crystal's structure and ground state.", "r²SCAN puts grey tin, the reference for Sn, about 0.1 eV per atom too far below white tin, the metal (against the real difference in Mehl et al., arXiv:2010.07168). So a metal's formation energy can be about 0.1 eV too high for each Sn atom, as our fit to measured intermetallics also finds, with a wide scatter. That changes its energy above the hull only where elemental Sn is a competing phase."], "structure": {"cell": {"a": 5.477, "c": 9.219}, "sites": [["Y", "1a", 0, 0, 0], ["V", "6i", 0.5, 0, 0.2486], ["Sn", "2c", "1/3", "2/3", 0], ["Sn", "2d", "1/3", "2/3", 0.5], ["Sn", "2e", 0, 0, 0.3296]], "relaxed_in": "r²SCAN", "starting_structure": "a calculated one from the Materials Project", "slab": {"atoms": 39, "thickness_A": 14.2, "surface_cell": {"a": 5.48, "b": 9.22, "gamma": 90.0}}}, "values": {"mean_surface_energy_J_per_m2": 1.59, "work_function_eV": [4.27, 3.87], "mean_tensile_surface_stress_averaged_over_directions_N_per_m": 0.6, "outer_atoms_move_out_from_slab_middle_A": [{"Sn": {"least": 0.04, "greatest": 0.16}}, {"Y": -0.01, "Sn": 0.07, "V": -0.26}]}, "ground_state": {"method": "r²SCAN", "program": "dft", "energy_above_hull_meV_per_atom": 8, "magnetic_order": "none"}, "run_times": {"this_property": ["The learned potential PET-OMat, first guess at the structure, which DFT may not use (13 atoms): 11 s on 4 vCPUs (AMD EPYC).", "The learned potential PET-OMat, screening and relaxations of candidate slabs, 3 runs (at most 112 atoms): from 52 s (1 face) to 4.8 min (12 faces) on 16 vCPUs (AMD EPYC), summing to 6.9 min.", "r²SCAN relaxation in a fixed cell, 4 runs (cell with vacuum): from 19 s (26 atoms, 49 k-points, 4 steps) to 87 s (39 atoms, 28 k-points, 8 steps) on 16 vCPUs (AMD EPYC), summing to 4.3 min.", "r²SCAN single point, 8 runs: from 12 s (13 atoms, 800 k-points) to 86 s (39 atoms, 60 k-points, cell with vacuum) on 16 vCPUs (AMD EPYC), summing to 6.8 min.", "Together these used 4.8 vCPU-hours.", "These runs were for 4 cuts of its faces together."]}}